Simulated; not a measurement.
{"formula": "MgWRu2", "space_group": "Fm-3m", "property": "orbital make-up of the electronic states", "method": {"name": "r²SCAN, with Löwdin's projections of the states", "program": "our DFT code", "known_error": "In our tests on 61 crystals, our DFT code and VASP agreed within 0.05 eV on a centre and 1 point on a share nine times in ten, but another choice of orbitals often changes a share by 10 to 60% of itself, and typically moves a centre by 0.1 eV, or by 0.3 for an early metal's d and 0.7 for a metal's p."}, "notes": ["Our DFT code projects the states on free atoms' orbitals, made orthogonal by Löwdin's method, and our own script averages over energy, so counts and shares are approximate.", "A shell's centre is the mean energy of the middle 80% of its filled states, over all its element's atoms, and its marks are the means around their 10% and 90% points. Its count includes its share of the bonds, so a formally empty shell has one too.", "Energies are from the Fermi level, and states are counted down to −12 eV, or −17 for W 5d. A shell may have gaps between its marks, so its centre is a mean and needn't be a level. Weight in a distant band can pull a mark far out, and the centre too.", "Densities of states are of both spins, and are converged to about 5%, except beside narrow peaks and in dips. Those at the Fermi level are averaged over about 0.1 eV, so beside a steep edge they take in its tail.", "The rest of the states lies in shells that aren't named, such as most elements' outer s, or in no orbital, as between the atoms. Most metals' empty p shells aren't projected on, so their neighbours' counts and shares take in part of that weight.", "These states are calculated without spin–orbit coupling, which would split W 5d."], "values": {"filled_shells": {"W 5d": {"electrons_per_atom": 4.8, "centre_eV": -3.63, "lower_mark_eV": -5.2, "upper_mark_eV": -1.4}, "Ru 4d": {"electrons_per_atom": 7.5, "centre_eV": -2.98, "lower_mark_eV": -5.0, "upper_mark_eV": -1.2}}, "states_at_the_fermi_level_per_eV_per_atom": 0.1, "mean_states_per_eV_per_atom_in_ranges_from_the_fermi_level": {"−1.5 to 0 eV": 0.62, "−0.3 to 0 eV": 0.092, "0 to 0.3 eV": 0.12, "0 to 1.5 eV": 0.8}, "shares_at_the_fermi_level_percent": {"Ru 4d": 40, "W 5d": 35, "the rest": 26}, "states_at_the_fermi_level_per_eV_per_atom_of_its_element": {"W 5d": 0.14, "Ru 4d": 0.08}}, "structure": {"cell": {"a": 6.145}, "sites": [["Mg", "4a", 0, 0, 0], ["W", "4b", 0.5, 0.5, 0.5], ["Ru", "8c", 0.25, 0.25, 0.25]], "relaxed_in": "r²SCAN", "starting_structure": "a calculated one from the Materials Project"}, "ground_state": {"method": "r²SCAN", "program": "our DFT code", "energy_above_hull_meV_per_atom": 0, "magnetic_order": "none"}, "notes_on_the_results": {"notes": ["Within 1.5 eV of the Fermi level the density of states, per eV and atom and averaged over about 0.1 eV, is highest (1.63) at +1.05 eV. Within 1.5 eV of the Fermi level it is lowest (0.086) at −0.10 eV."]}, "run_times": {"this_property": ["Our DFT code, r²SCAN single point with density of states (4 atoms, 10×10×10 k-mesh, 19×19×19 k-mesh for the density of states): 11 s on 4 vCPUs (AMD EPYC)."]}}